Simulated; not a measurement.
{"formula": "K3EuGe3O8(OH)2", "space_group": "Pnma", "property": "magnetic ground state among collinear orders", "method": {"name": "r²SCAN", "program": "dft", "known_error": "On compounds whose moments are Eu's in our tests, it told rightly whether a magnet has a net moment or is an antiferromagnet in 40 of 65, gave a net moment to 25 of the 51 antiferromagnets, and gave moments to all 6 that have no magnetic order. Its competing phases and elements may have used any of our builds. Put on one zero, their energies agreed within 0.13 meV per atom in nine of ten, but about one magnetic run in fifty ended in another state."}, "notes": ["The moments are spins alone, and a site's is that within a sphere whose radius is about 0.4 of its atom's shortest bond.", "A label such as O2 counts that element's sites, in the structure's order.", "r²SCAN puts Eu's filled 4f levels too high, which narrows the gap of a compound of divalent Eu or closes it, and its volume can be 5% too small. It also binds trivalent Eu too weakly, by about 0.6 eV for each Eu atom beyond its usual error, in our test against measurement.", "Beside the open 4f shell of trivalent Ce, Eu or Yb, the gap in r²SCAN usually opens at the 4f levels, and was 4 to 8 times too narrow in our tests on five oxides."], "caution": "Some of these results are doubtful; see the notes after them.", "structure": {"cell": {"a": 13.729, "b": 13.684, "c": 6.09}, "sites": [["K", "4c", 0.1287, 0.25, 0.0744], ["K", "8d", 0.1321, 0.0187, 0.4129], ["Eu", "4c", 0.4567, 0.25, 0.9176], ["Ge", "4c", 0.2453, 0.25, 0.5806], ["Ge", "8d", 0.0989, 0.5974, 0.9112], ["O", "4c", 0.1206, 0.25, 0.5697], ["O", "4c", 0.2953, 0.25, 0.839], ["O", "8d", 0.0329, 0.6282, 0.1443], ["O", "8d", 0.0386, 0.6234, 0.6699], ["O", "8d", 0.1318, 0.0296, 0.9161], ["O", "8d", 0.2184, 0.6475, 0.9178], ["H", "8d", 0.0719, 0.0687, 0.8844]], "relaxed_in": "r²SCAN", "starting_structure": "a measured one from the Crystallography Open Database"}, "values": {"magnetic_order": "ferromagnetic", "kind_of_order_is_decided_in_this_method": false, "net_moment_μB_per_formula_unit": 6.0, "magnetisation_T": 0.24, "site_moments_μB": {"Eu": 5.91, "O2": -0.03}, "list_of_orders": [{"order": "parallel spins", "energy_meV_per_magnetic_atom": 0}, {"order": "spins opposed in none of the Eu–Eu pairs at 6.09 Å, half at 7.02 Å and none at 7.16 Å", "energy_meV_per_magnetic_atom": 0.0}, {"order": "spins opposed in none of the Eu–Eu pairs at 6.09 Å, all at 7.02 Å and none at 7.16 Å", "energy_meV_per_magnetic_atom": 0.0}, {"order": "spins opposed in none of the Eu–Eu pairs at 6.09 Å, none at 7.02 Å and half at 7.16 Å", "energy_meV_per_magnetic_atom": 0.2}, {"order": "spins opposed in all of the Eu–Eu pairs at 6.09 Å, half at 7.02 Å and none at 7.16 Å", "energy_meV_per_magnetic_atom": 0.4}]}, "ground_state": {"method": "r²SCAN", "program": "dft", "energy_above_hull_meV_per_atom": 0}, "notes_on_the_results": {"notes": ["By their coarse meshes of k-points, the list's energies can be several meV off.", "The lowest orders that were compared lie within 1 meV per magnetic atom of each other, so in this method the crystal would order only below about 10 K, if at all, unless other pairs of spins couple more strongly.", "Its Eu has a moment of about 6 μB, which marks it as trivalent, or nearly so. The real trivalent ion has no moment in its ground state, since its orbital moment, which is left out here, cancels its spin. r²SCAN also puts its one empty majority-spin 4f level at or just above the Fermi level, which closes any real gap or makes it far too narrow.", "The magnetic order is undecided, since the lowest states are too close to rank with confidence. One of them has opposed spins and no net moment, and the values are for another.", "This is the lowest state found from 14 collinear starts. The list's distances and energies, per Eu, are from rougher runs with fewer k-points, on the structure relaxed from parallel spins. In the rougher runs, an opposed order at +0.7 meV per Eu has a gap in r²SCAN that is 0.12 eV wider than parallel spins'. The list leaves out further states, from +0.2 up."]}}